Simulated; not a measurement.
{"formula": "ZrRu2", "space_group": "P6_3/mmc", "property": "phonon-limited electrical resistivity", "method": {"name": "Harmonic phonons and their coupling to the electrons by linear response in r²SCAN, without spin–orbit coupling, and then the Boltzmann equation, whose result our own script scales to the converged plasma energy", "program": "dft", "known_error": "In our tests it gave 0.35 to 1.6 times the measured resistivities of 37 compounds, and typically 0.85 times."}, "notes": ["The mesh of phonons stands for a supercell 15 Å wide. The electrons' smearing of 0.4 eV, with which the phonons were calculated, can hide a weak charge-density wave. For the sums over the Fermi surface, the phonons and their coupling were interpolated onto a much denser mesh.", "The resistivity that is given without an axis is the inverse of the conductivity's mean over directions, the mean free path is a mean too, and the plasma energy a root mean square.", "In our tests on 20 superconductors, λ in r²SCAN was typically 1.5 times the value inferred from experiment."], "caution": "Some of these results are doubtful; see the notes after them.", "structure": {"cell": {"a": 5.141, "c": 8.575}, "sites": [["Zr", "4f", "1/3", "2/3", 0.0677], ["Ru", "2a", 0, 0, 0], ["Ru", "6h", 0.8284, 0.6568, 0.25]], "relaxed_in": "r²SCAN", "starting_structure": "a measured one from the Crystallography Open Database"}, "values": {"resistivity_300K_microohm_cm": 120, "resistivity_by_axis_300K_microohm_cm": {"a": 140, "c": 89}, "resistivity_rise_300K_percent_per_K": 0.36, "resistivity_77K_microohm_cm": 19, "resistivity_of_8nm_wire_along_best_of_three_axes_300K_microohm_cm": 98, "current_weighted_mean_free_path_300K_nm": 1.4, "drude_lifetime_300K_fs": 5.1, "electronic_thermal_conductivity_by_wiedemann_franz_300K_W_per_m_K": 6.3, "plasma_energy_eV": 2.9, "plasma_energy_by_axis_eV": {"a": 2.6, "c": 3.4}, "root_mean_square_fermi_speed_1e6_m_per_s": 0.24, "states_of_both_spins_at_fermi_level_per_eV_per_atom": 0.93, "electron_phonon_coupling_lambda": 0.86, "transport_electron_phonon_coupling": 0.88, "phonon_energy_below_which_half_of_the_transport_coupling_lies_meV": 16, "phonon_energy_below_which_half_of_the_resistivity_at_77K_lies_meV": 13}, "ground_state": {"method": "r²SCAN", "program": "dft", "energy_above_hull_meV_per_atom": 80, "magnetic_order": "none"}, "notes_on_the_results": {"notes": ["In μΩ cm, the resistivity is 1207 times the transport coupling, λ_tr, over the square of the plasma energy in eV, times 0.96 for how fully 300 K excites the phonons, and times 0.95 for the rest: the current favours the states that scatter least, and the bands change within kT of the Fermi level. The rise with temperature and the value at 77 K are by Ziman's formula, which at 77 K lay 10 to 80% above the full Boltzmann equation in our tests.", "The mean free path is so short that a real crystal's resistivity would begin to saturate, below the value given. The wire is a square one along c, the best of three directions at right angles, whose walls scatter every electron diffusely. Wires in other directions may differ: in our two tests on cubic metals, they gave up to 7% more in NiAl, and about twice as much in ReO₃.", "The mean free path isn't scaled to the converged plasma energy, and its convergence with the mesh for the Fermi surface wasn't checked. With an eighth of the points on the mesh for the Fermi surface, the resistivity comes out within 1%, and the wire's differs by under 1%. The full mesh's density of states is within 3% of the converged one. The phonons' own mesh wasn't refined. At q = (0.5, 0, 0) and q = (0.5, 0, 0.5) in the reciprocal axes of the cell that is given, where a distortion would double the primitive cell, the phonons are merely interpolated, so an instability there could be missed.", "The remaining notes are on the crystal's structure and ground state.", "Learned potentials relaxed some other structures of this formula and put them higher, and DFT didn't calculate them, so one may still be lower."]}, "run_times": {"this_property": ["r²SCAN single point, 2 runs (12 atoms): 8 s (75 k-points) and 24 s (600 k-points) on 4 vCPUs (AMD EPYC).", "r²SCAN relaxation (12 atoms, 320 k-points, 3 steps): 5 s on 16 vCPUs (AMD EPYC).", "r²SCAN DFPT electron–phonon coupling with its ground state, Boltzmann resistivity and Eliashberg equations (12 atoms, 144 k-points, 18-point q-mesh, 3,888-point fine k- and q-mesh): 10 min on 60 vCPUs (Intel Xeon).", "Together these used 10 vCPU-hours."]}}